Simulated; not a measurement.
{"formula": "MnRuRhZn", "space_group": "F-43m", "property": "optical response and colour of a metal", "method": {"name": "r²SCAN", "program": "dft", "known_error": "In our tests on 21 metals, its reflectance near 633 nm missed the measured one by 4 percentage points in the median, but by 19 to 28 in copper, TiN and AuAl₂, and in an earlier test by 38 in VN."}, "notes": ["The spectrum is that of independent particles, without local fields or spin–orbit coupling. The free electrons' damping isn't calculated, but taken as 0.1 eV. The transitions between bands are smeared by 0.1 eV, and their lifetimes, which would smooth peaks and dips, are left out.", "A reflectance is a flat surface's at normal incidence, and the colour is that of its mirror reflection in daylight. They and ε are means over polarisations. The film is free-standing and has that mean ε, and the sunlight is AM1.5G. The sphere is far smaller than the wavelength, and a value for a range is a mean over photon energy. The dip is the lowest clear local minimum from 390 to 750 nm, and its place is only rough.", "These are the figures of the magnetic order that is given, and can change much with that order. The plasma energy and colour can be far off if the moments are false. Its magnetic order, with its orbitals, has less symmetry than the structure, and so adds to any difference between polarisations. Domains, or warmth, would average that part out.", "The lowest plasmon is taken as the first energy at which ε₁ rises through zero with an ε₂ under 2, or under 5 if that zero is sharp. The strongest peak of energy loss can lie far higher. Over 8 eV ε₁ often grazes zero, so the plasmon can be many eV wide, and another zero could have counted. Its energy hasn't been tested against measurement.", "The remaining notes are on the crystal's structure and ground state.", "r²SCAN can give a metal moments that are too large, or that the real one lacks, and can choose the wrong order."], "structure": {"cell": {"a": 5.964}, "sites": [["Mn", "4a", 0, 0, 0], ["Ru", "4c", 0.25, 0.25, 0.25], ["Rh", "4d", 0.75, 0.75, 0.75], ["Zn", "4b", 0.5, 0.5, 0.5]], "relaxed_in": "r²SCAN", "starting_structure": "a calculated one from the Alexandria database"}, "values": {"unscreened_plasma_energy_of_free_electrons_eV": 3.19, "polarisation_of_plasmon_and_onset": "in the direction in which the crystal conducts best", "lowest_plasmon_eV": 19.56, "interband_onset_eV": null, "reflectance_percent": {"450 nm": 56, "550 nm": 56, "633 nm": 60, "650 nm": 60}, "permittivity_at_633_nm": {"ε1": -3.7, "ε2": 26}, "dip_in_reflectance": {"wavelength_nm": 460, "reflectance_percent": 55}, "interband_ε2": {"0.5 eV": 78, "0.75 eV": 88, "1 eV": 72, "1.25 eV": 53, "1.5 eV": 36, "2 eV": 25, "3 eV": 22, "5 eV": 6.2}, "plasmonic_quality_−ε1/ε2_at_633_nm": 0.14, "colour_CIELAB": {"L*": 80, "a*": 2, "b*": 1, "C*": 2}, "sunlight_absorbed_by_an_opaque_piece_percent": 35, "daylight_through_a_10_nm_film_percent": 19, "width_of_hyperbolic_range_eV": null, "absorption_of_a_small_sphere_in_water_um2_per_um3": {"400 to 700 nm": 11, "700 to 1350 nm": 3.4}, "mean_interband_ε2_from_800_to_2500_nm": 67}, "ground_state": {"method": "r²SCAN", "program": "dft", "energy_above_hull_meV_per_atom": 63, "magnetic_order": "antiferromagnetic"}, "notes_on_the_results": {"notes": ["The free electrons' plasma energy is 3.19 eV (3.3 at 42° from a, 3.3 at 36° from c and 2.9 at 55° from c). The plasmon is given for light polarised in the direction in which the crystal conducts best. That polarisation's ε₁ first rises through zero at 0.34 eV, but with an ε₂ of 118 that is too damped to count as a plasmon. The lowest zero that is sharp, or has little loss, is the plasmon at 19.56 eV.", "For light polarised in the direction in which the crystal conducts best, the ε₂ of the transitions between bands is already over 1 at 0.3 eV, the lowest energy that is looked at, so no onset is given. A clear window, in which it stays under 1 just above the plasmon, is looked for only where the plasmon lies under 5 eV.", "At 633 nm, depending on the polarisation, the reflectance runs from 58 to 64%, a contrast of 5 points by the unrounded values.", "The absorption of a small sphere of it in water has no strong, clear peak between 0.5 and 5 eV, but rises to 85 μm² per μm³ by 5 eV. The sphere's plasmon needs ε₁ near −3.5 and a small ε₂.", "From 0.86 eV to 1.16 eV, ε₁ is negative for one polarisation and positive for another, and that is the widest of several such stretches. But to count as hyperbolic it has to be larger in size than ε₂ in both, and no such range is 0.05 eV wide. Within that stretch it comes nearest at 0.96 eV, where ε is −11 + 78i at 35° from a and 11 + 82i at 55° from c.", "The order of its spins splits polarisations that the structure makes alike, so its contrast between polarisations and any hyperbolic range may owe something to that order, and aren't given as values."]}, "run_times": {"this_property": ["r²SCAN single point with independent-particle optics (8 atoms, 864 k-points, 125 bands, k·p interpolation between the k-points, spin-polarised): 3.2 min on 4 vCPUs (AMD EPYC)."]}}